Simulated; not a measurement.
{"formula": "SrMn2P2", "space_group": "I4/mmm", "property": "orbital make-up of the electronic states", "method": {"name": "r²SCAN, with Löwdin's projections of the states", "program": "our DFT code", "known_error": "In our tests on 61 crystals, our DFT code and VASP agreed within 0.05 eV on a centre and 1 point on a share nine times in ten, but another choice of orbitals often changes a share by 10 to 60% of itself, and typically moves a centre by 0.1 eV, or by 0.3 for an early metal's d and 0.7 for a metal's p."}, "notes": ["Our DFT code projects the states on free atoms' orbitals, made orthogonal by Löwdin's method, and our own script averages over energy, so counts and shares are approximate.", "A shell's centre is the mean energy of the middle 80% of its filled states, over all its element's atoms, and its marks are the means around their 10% and 90% points. Its count includes its share of the bonds, so a formally empty shell has one too.", "Energies are from the valence-band top, and states are counted down to −12 eV, or −17 for P 3p. A shell may have gaps between its marks, so its centre is a mean and needn't be a level. Weight in a distant band can pull a mark far out, and the centre too.", "The shares of the highest filled and the lowest empty state are means over any states that are degenerate with them. Those within 0.3 eV can differ, since a flatter band nearby can outweigh that state.", "The rest of the states lies in shells that aren't named, such as most elements' outer s, or in no orbital, as between the atoms. Most metals' empty p shells aren't projected on, so their neighbours' counts and shares take in part of that weight.", "The empty d shell of Sr is projected on for the shares, and not for the counts.", "The d shell of Sr is wide enough to take in part of the neighbours' states, so its weight in the filled states can be too high.", "The remaining notes are on the crystal's structure and ground state.", "r²SCAN can choose the wrong magnetic order, or give one to a crystal that really has none."], "caution": "The crystal's structure or ground state is in some doubt; see the notes after the results.", "structure": {"cell": {"a": 3.967, "c": 12.556}, "sites": [["Sr", "2a", 0, 0, 0], ["Mn", "4d", 0, 0.5, 0.25], ["P", "4e", 0, 0, 0.3605]], "relaxed_in": "r²SCAN", "starting_structure": "a calculated one from the Open Quantum Materials Database"}, "values": {"filled_shells": {"Mn 3d": {"electrons_per_atom": 5.6, "centre_eV": -3.09, "lower_mark_eV": -4.7, "upper_mark_eV": -1.1}, "P 3p": {"electrons_per_atom": 4.5, "centre_eV": -3.26, "lower_mark_eV": -5.1, "upper_mark_eV": -0.9}}, "shares_within_0.3_eV_of_the_valence_band_top_percent": {"Mn 3d": 52, "P 3p": 41, "Sr 4d": 4, "the rest": 3}, "shares_within_0.3_eV_of_the_conduction_band_bottom_percent": {"Mn 3d": 66, "Sr 4d": 16, "P 3p": 3, "the rest": 14}, "shares_of_the_highest_filled_state_percent": {"Mn 3d": 61, "P 3p": 35, "Sr 4d": 3, "the rest": 2}, "shares_of_the_lowest_empty_state_percent": {"Mn 3d": 66, "Sr 4d": 18, "P 3p": 1, "the rest": 16}}, "ground_state": {"method": "r²SCAN", "program": "our DFT code", "energy_above_hull_meV_per_atom": 0, "magnetic_order": "antiferromagnetic"}, "notes_on_the_results": {"notes": ["The remaining notes are on the crystal's structure and ground state.", "Without a U, the gap in r²SCAN of a compound with moments on an open d shell can be several times too narrow."]}, "run_times": {"this_property": ["Our DFT code, r²SCAN single point with density of states, 2 runs (5 atoms, 8×8×8 k-mesh, 15×15×15 k-mesh for the density of states, spin-polarised): 21 to 24 s each on 16 vCPUs (AMD EPYC).", "Of these, the runs added for the analysis of the shells (methods run: r²SCAN) used 6.4 vCPU-minutes.", "Of these, the runs added for the analysis of the band edges (methods run: r²SCAN) used 5.6 vCPU-minutes.", "A calculation may also rest on runs that weren't added for it."]}}